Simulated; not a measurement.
{"formula": "YZr4O9", "space_group": "P1", "property": "band gap", "method": {"name": "HSE06, without phonons or spin–orbit coupling", "program": "dft", "known_error": "We have no test on such magnets, and in our tests on 44 magnetic insulators of 3d metals HSE06 missed the measured gap by 0.7 eV on average."}, "notes": ["The least direct gap is taken within one spin.", "Coordinates of k are in the reciprocal axes of the conventional cell.", "The remaining notes are on the crystal's structure and ground state.", "r²SCAN can choose the wrong magnetic order, or give one to a crystal that really has none."], "caution": "The crystal's structure or ground state is in some doubt; see the notes after the results.", "values": {"band_gap_eV": 0.96, "gap_type": "indirect", "valence_top_at": "zone-boundary point k = (0, 0, 0.5)", "conduction_bottom_at": "zone-boundary point k = (0.5, 0, 0.5)", "least_direct_gap_eV": 1.06, "least_direct_gap_at": "zone-boundary point k = (0.5, 0, 0.5)", "sizes_of_the_largest_moments_within_atomic_spheres_μB": {"Zr": 0.17}}, "structure": {"cell": {"a": 5.194, "b": 6.143, "c": 6.252, "alpha": 80.56, "beta": 69.05, "gamma": 67.42}, "sites": [["Y", "1a", 0, 0, 0], ["Zr", "1a", 0.2539, 0.4236, 0.2125], ["Zr", "1a", 0.3606, 0.8475, 0.4292], ["Zr", "1a", 0.6423, 0.2449, 0.5502], ["Zr", "1a", 0.7587, 0.6566, 0.7956], ["O", "1a", 0.0545, 0.1661, 0.279], ["O", "1a", 0.2236, 0.4903, 0.5477], ["O", "1a", 0.3899, 0.7347, 0.1246], ["O", "1a", 0.4247, 0.9718, 0.7242], ["O", "1a", 0.5733, 0.0854, 0.2924], ["O", "1a", 0.6479, 0.3434, 0.8847], ["O", "1a", 0.7287, 0.5792, 0.4826], ["O", "1a", 0.9487, 0.9349, 0.6653], ["O", "1a", 0.997, 0.6277, 0.0086]], "relaxed_in": "r²SCAN", "starting_structure": "a calculated one from the Materials Project"}, "ground_state": {"method": "r²SCAN", "program": "dft", "energy_above_hull_meV_per_atom": 83, "band_gap_eV": 0.37, "magnetic_order": "ferromagnetic", "kind_of_order_is_decided_in_this_method": false}, "notes_on_the_results": {"notes": ["Both edges belong to the majority spin.", "The remaining notes are on the crystal's structure and ground state.", "The magnetic order is undecided, since the lowest states are too close to rank with confidence.", "The gap depends on the order: in r²SCAN and on the same k-points, another state, with opposed spins and no net moment, has a gap that is 0.12 eV wider."]}, "run_times": {"this_property": ["HSE06 single point with band energies (14 atoms, 48 k-points, bands at 5 k-points, spin-polarised): 3.8 min on 16 vCPUs (AMD EPYC)."]}}